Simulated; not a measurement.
{"step": "Co(EtCp)* → Co(cyclo[C(CHCH3)CHCHCHCH])* + H*", "abbreviations": {"EtCp": "ethylcyclopentadienyl, C7H9"}, "face": "CoSi₂(111)", "about": "Part of a network of reactions for the thermal atomic layer deposition of CoSi2 on itself. The slab was cut from the crystal at rev-vdW-DF2's lattice (a = 5.349 Å), and is 10.7 Å thick, with its lowest 50% of atoms held and Si outermost. In rev-vdW-DF2 it had the lowest surface energy of 18 endings of 9 low-index faces that aren't polar, each in its smallest cell, at chemical potentials midway between those of the film's equilibria with its two neighbouring solids. In rev-vdW-DF2's tests of this slab with Cl, CO and an adatom, a finer k-mesh than the energies' moved an energy of adsorption by up to 0.02 eV (1.6%), a wider cell (where the site was the same) by 0.01 eV (1.2%), and more held layers by 0.09 eV (7.5%), where the percentages are of those energies' mean size.", "method": "Plane-wave PAW DFT in our DFT code. rev-vdW-DF2 made the structures and vibrations, from starts that learned potentials proposed, and r²SCAN+rVV10, optB88-vdW and RPBE are single points on those structures. optB88-vdW is close kin to rev-vdW-DF2, so their agreement shows little, and RPBE has no dispersion, so it binds large fragments too weakly. A star marks what is adsorbed. Each fragment is alone in its cell on a clean face, where a film that grows is crowded and rough. Energies are electronic, with no zero-point energy unless they say so. The slab is Co36Si72, with its lowest 54 atoms held, in a cell of 1.12 nm² by 27.5 Å, with a dipole correction. Its k-mesh is 2×2 shifted for structures and 3×3 shifted for energies, which are extrapolated from a Gaussian smearing of 0.2 eV. Each energy had a search for lower electronic states. rev-vdW-DF2's also tested for a magnet, and the other methods have spin only where it found one. Wavenumbers are with the slab held still, so by the reduced mass the stretch of a bond to one of its atoms is too low, by up to about half where that atom is much the lighter. Reactants and products are each at their lowest found, and apart, from runs that aren't among those timed here. Atoms count as bonded within 1.22 times the sum of their covalent radii plus 0.1 Å, and hollows of different stacking aren't told apart.", "search": "The learned potential PET-MAD began 18 scans and 40 guesses with the bonds half made, and refined the lowest, which it also tried at 24 other places. Another learned potential climbed from 32 copies of the lowest tops. DFT tried 3 of the lowest paths, and a lower one may exist. Moves between sites and conformers are taken to be faster than the step. One calculator jumped between all these structures, which is the likely cause of any warning on its trajectory's energy.", "known_errors": ["Against 15 barriers of small molecules on Ru, Rh, Ir and NiAl, derived from measurements (three are those of functionals that match molecular beams, one of them RPBE), the mean absolute error was 0.41 eV (46% of the mean size) in rev-vdW-DF2, 0.50 (55%) in r²SCAN+rVV10, 0.35 (39%) in optB88-vdW and 0.16 (18%) in RPBE. On average rev-vdW-DF2 put the 7 from the gas 0.56 eV (77%) too low, the 5 splittings on the surface 0.29 eV (31%) too low and the 3 recombinations 0.28 eV (22%) too high. In rev-vdW-DF2, 29 differences between them of over 0.2 eV (0.87 on average) were 58% off, and 86% had the right sign. So rev-vdW-DF2 missed our pass mark (0.2 eV and 25%, with differences under 50% off and 85% right in sign). RPBE met it. Trends between faces are barely tested. No measured case had a halogen, a precursor or a large ligand, or was on Mo or a silicide.", "In all 26 whole reactions that were checked against tabulated enthalpies (of metal halides, carbonyls and RuO₄), all four methods put the way from the gaseous precursor to the film too far uphill, by a mean 1.6 to 1.9 eV a molecule (47% to 57% of the mean size). Their spread doesn't show this error, and how it's shared among the steps is unknown.", "A random 162 steps were searched again on PET-MAD alone, about three times as hard and from another seed. In rev-vdW-DF2 its top was over 0.1 eV lower (about 14% of a typical barrier) in 24, and that much higher in 11. Only 10 of the lower ones were converged saddles that lead to the products, and those were at most 0.5 eV lower.", "As a test of the program alone, VASP made r²SCAN+rVV10 single points on the same structures for 1099 steps of smaller fragments without spin. Its barriers differed from our DFT code's by a mean 0.004 eV (0.6% of their mean size), and by at most 0.03."], "outcome": "The top is a saddle that was converged on DFT's forces, with a negative curvature along its mode. DFT relaxations from its two sides gave the structures before and after it. Those could stop at 0.05 eV/Å, so either may be a shelf and no true minimum.", "top_above_the_reactants_eV": {"rev-vdW-DF2": 1.04, "r²SCAN+rVV10": 1.1, "optB88-vdW": 1.1, "RPBE": 1.16, "range": "0.12 eV, 11% of their mean size (0.06 eV without RPBE)"}, "reaction_energy_eV": {"rev-vdW-DF2": 0.11, "r²SCAN+rVV10": 0.01, "optB88-vdW": 0.17, "RPBE": 0.3, "range": "0.29 eV, 197% of their mean size (0.16 eV without RPBE)", "signs": "too near zero to tell"}, "rates": {"about": "By transition-state theory, at kT/h over the highest in free energy of the top and the two sides, with no tunnelling, diffusion or count of equivalent paths. Where two fragments meet, a constant is per site, and is to be multiplied by both coverages. The adsorbate's atoms vibrate harmonically on a rigid slab, with imaginary modes and those under 50 cm⁻¹ raised to that, which understates the entropy of what is loosely bound.", "°C": [200, 300, 400], "forward": {"rev-vdW-DF2_zero_point_change_to_the_top_eV": -0.21, "rev-vdW-DF2_prefactor_over_the_top_at_300_°C_per_s": "7.0e+12", "log10_rate_constant_per_s": {"rev-vdW-DF2": [3.9, 5.5, 6.7], "r²SCAN+rVV10": [3.3, 5.0, 6.3], "optB88-vdW": [3.3, 5.0, 6.3], "RPBE": [2.7, 4.5, 5.8], "range": [1.2, 1.0, 0.9], "range_without_RPBE": [0.6, 0.5, 0.4]}}, "backward": {"rev-vdW-DF2_zero_point_change_to_the_top_eV": -0.08, "rev-vdW-DF2_prefactor_over_the_top_at_300_°C_per_s": "4.6e+13", "log10_rate_constant_per_s": {"rev-vdW-DF2": [4.6, 6.2, 7.4], "r²SCAN+rVV10": [2.9, 4.9, 6.3], "optB88-vdW": [4.6, 6.3, 7.5], "RPBE": [5.3, 6.9, 7.9], "range": [2.4, 2.0, 1.6], "range_without_RPBE": [1.7, 1.4, 1.2]}}}, "in_rev-vdW-DF2": {"apart": {"Co(EtCp)*": "Co to 3 Co and 4 Si", "Co(cyclo[C(CHCH3)CHCHCHCH])*": "Co to 3 Co and 4 Si; C to 1 Si", "H*": "H to 1 Co and 1 Si"}, "along_the_path": {"before": {"eV_against_the_top_on_the_structures_mesh": -1.03, "parting_C6–H7_Å": 1.1, "bonded": "Co to 3 Co and 4 Si"}, "top": {"eV_against_the_top_on_the_structures_mesh": 0.0, "parting_C6–H7_Å": 1.67, "bonded": "Co to 3 Co and 4 Si; H to 1 Co and 1 Si"}, "after": {"eV_against_the_top_on_the_structures_mesh": -0.25, "parting_C6–H7_Å": 2.56, "bonded": "Co to 3 Co and 4 Si; H to 1 Co and 1 Si"}}, "at_the_top": {"bonds_to_the_slab_Å": {"Co1–Si(s)": [2.36, 2.46, 2.47, 2.56], "Co1–Co(s)": [2.69, 2.69, 2.8], "H7–Si(s)": [1.82], "H7–Co(s)": [1.83]}, "own_bonds_Å": {"C2–C6": 1.5, "Co1–C9": 2.33, "C6–C9": 1.41, "Co1–C10": 2.12, "C9–C10": 1.45, "Co1–C12": 2.06, "C10–C12": 1.43, "Co1–C14": 2.06, "C12–C14": 1.43, "Co1–C16": 2.13, "C9–C16": 1.45, "C14–C16": 1.43}, "bader_charge_e": -0.11, "bader_charges_e": {"Co1": 0.2, "C2": 0.03, "C6": -0.05, "C9": -0.04, "C10": -0.1, "C12": -0.1, "C14": -0.1, "C16": -0.11}, "work_function_eV": {"clean": 5.15, "with_it": 4.1}, "d_band_centre_of_the_bonded_atoms_when_clean_eV": -1.26, "largest_move_of_a_slab_atom_Å": 0.15, "wavenumbers_cm-1": "936i 48 74 79 132 152 164 171 201 213 258 299 382 412 451 569 588 631 745 801 819 831 863 891 896 923 966 992 1015 1040 1044 1075 1096 1186 1245 1297 1342 1360 1370 1389 1428 1431 1491 2912 2966 2994 3038 3129 3135 3142 3148", "structure_Å": "Co1 0.00 0.00 1.00; C2 2.69 2.89 3.12; H3 1.94 3.51 2.61; H4 2.54 3.01 4.21; H5 3.68 3.30 2.87; C6 2.60 1.45 2.71; H7 3.00 1.67 1.11; H8 3.49 0.82 2.87; C9 1.37 0.76 2.72; C10 1.16 -0.68 2.64; H11 1.96 -1.41 2.60; C12 -0.22 -0.98 2.79; H13 -0.66 -1.97 2.91; C14 -0.93 0.27 2.81; H15 -2.00 0.39 2.95; C16 0.03 1.31 2.68; H17 -0.21 2.37 2.65; Si(s) -0.12 -0.06 -1.56; Co(s) -1.95 -1.12 -0.67; Co(s) 1.76 -1.11 -0.70; Co(s) -0.08 2.09 -0.69; Si(s) -0.10 -2.25 -0.01; Si(s) -2.00 1.05 0.00; Si(s) 1.80 1.04 -0.12; Co(s) 3.69 2.13 -0.53"}}, "run_times": ["a search for a fragment's poses with the learned potential PET-MAD (125 atoms): 669 s on 16 vCPUs (AMD EPYC).", "a search for a step's saddles with the learned potential PET-MAD (125 atoms): 1,446 s on 16 vCPUs (AMD EPYC).", "rev-vdW-DF2 search for a saddle and its ends in our DFT code, with the learned potential PET-MAD choosing the steps (125 atoms): 785 s on 16 vCPUs (AMD EPYC).", "rev-vdW-DF2 relaxation of a slab in our DFT code (108 atoms): 32 s on 16 vCPUs (AMD EPYC).", "rev-vdW-DF2 single point on a slab in our DFT code, with a search for lower electronic states, 3 runs (108 to 125 atoms): 19 to 281 s each on 16 vCPUs (AMD EPYC).", "r²SCAN+rVV10 single point on a slab in our DFT code, with a search for lower electronic states, 2 runs (108 to 125 atoms): 115 to 535 s each on 16 vCPUs (AMD EPYC, Intel Xeon).", "optB88-vdW single point on a slab in our DFT code, with a search for lower electronic states, 2 runs (108 to 125 atoms): 45 to 85 s each on 16 vCPUs (AMD EPYC).", "RPBE single point on a slab in our DFT code, with a search for lower electronic states, 2 runs (108 to 125 atoms): 34 to 37 s each on 16 vCPUs (AMD EPYC).", "searches for saddles and their ends with a learned potential, and not DFT (125 atoms): 24 s on one shared H100.", "rev-vdW-DF2 force constants of an adsorbate by finite differences in our DFT code, 3 runs (125 atoms): 445 to 686 s each on 16 vCPUs (AMD EPYC)."]}